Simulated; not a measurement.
{"material": "VIr₃ on Ge(001)", "family": "metallic compounds on silicon and germanium", "design": {"semiconductor": "Ge", "face": "(001)", "contact": "VIr3"}, "name": "VIr₃ on Ge(001)", "semiconductor": "Ge", "semiconductor_face": "(001)", "contact": "VIr3", "contact_structure": "relaxed from COD 1538096", "contact_space_group": "Pm-3m", "spin": "none, so any magnetic order is left out", "terminating_element": null, "segregated_element": null, "method": "Periodic cells of alternating semiconductor and contact, each with two interfaces and its own orientation of the contact, which takes the strain. The learned potential PET-MAD chose each cell's endings and arrangement. Our DFT code then relaxed all but the semiconductor's middle in r²SCAN (PAW, 480 eV). A barrier joins r²SCAN's Fermi level to the bulk's HSE06 band edges through the electrostatic potential in that middle, with spin–orbit coupling in the valence edge. It and the interface energy are means of the cell's two interfaces. The interface energy is against the bulk semiconductor and the strained contact, whose strain energy is the learned potential's, at the chemical potentials given, which are in the middle of any range that is left free, and against the pure element for any added atoms. That with no reservoir has each cell at the potentials that favour it least, of those that the two crystals allow. A relaxation has settled once its forces are under 0.12 eV/Å and the next step promises under 0.03 eV, or once they are under 0.35 eV/Å and two steps have gained under 0.03 eV.", "check_against_measurements": {"summary": "This method failed its comparison with measurements on such contacts. Against published barriers of 12 compound contacts on Si and Ge, half of them sputtered nitrides and most with one reading, it was 0.30 eV off (root mean square). The difference between two contacts was 0.36 eV off, which is worse than the 0.26 eV of predicting none, and had the right sign in only 7 of 18 pairs that differ by 0.2 eV or more. Three of the nitrides, including the worst miss, had an amorphous layer at the interface, which the calculation lacks, but it fails without them too. SiGe and interface energies are unchecked. So these values are this method's, and aren't known to be a real contact's.", "properties": {}}, "known_limit": "In the comparison with measurements, six of the seven contacts on Ge whose electron barriers were calculated under 0.35 eV measure 0.49 to 0.60 eV. So a low calculated electron barrier on Ge, or a high one for holes, is probably not a real contact's.", "notes": ["every interface is clean and at 0 K; the search lets the outer 3 to 4 Å of each crystal mix, which for a reactive metal can take up most or all of the contact, as that may be only 11 Å thick", "the search is short and can miss the lowest arrangement, and the barriers have no image lowering or band bending", "the k-mesh is shifted to leave out the zone's centre, so states at a band's very edge aren't sampled; a negative barrier means that the Fermi level lies in the band, and its size is rough", "VASP supplied the band edges' small steps from the k-mesh to the true extrema, and the spin–orbit shift"], "caution": "Some of these results are doubtful; see the notes after them.", "electron_barrier_eV": 0.62, "hole_barrier_eV": 0.03, "hse06_band_gap_eV": 0.65, "interface_energy_J_per_m2": 0.8, "interface_energy_with_no_reservoir_J_per_m2": 1.06, "values_are": "means over the cells", "cells_without_a_result": 0, "barrier_standard_error_eV": 0.08, "barrier_standard_error_is": "from the 0.14 eV by which such a contact's cells usually scatter", "chemical_potentials_against_the_elements_eV": {"Ge": 0.0, "V": -1.07, "Ir": -0.36}, "cells": [{"contact_face": "(110)", "contact_strains_percent": [5.3, -0.7], "area_angstrom2": 64.4, "formula": "Ge68Ir49V15", "electron_barrier_eV": 0.65, "hole_barrier_eV": 0.01, "interface_energy_J_per_m2": 0.97, "k_mesh": [6, 2, 1], "largest_force_eV_per_angstrom": 0.052, "relaxation_settled": true, "thickest_mixed_layer_angstrom": 0.4, "contact_atoms": 64, "contact_atoms_over_3.6_angstrom_from_the_semiconductors": 40, "structure_from_the_learned_potential": {"lattice_angstrom": [[4.013, 4.013, 0.0], [-8.027, 8.027, 0.0], [1.669, -1.011, 38.049]], "species": ["Ir", "Ir", "Ir", "Ir", "Ir", "Ir", "V", "V", "V", "Ir", "Ir", "Ir", "Ge", "Ir", "Ir", "Ir", "Ir", "Ir", "Ge", "Ge", "Ge", "Ge", "Ge", "Ge", "Ge", "Ge", "Ge", "Ge", "Ge", "Ge", "Ge", "Ge", "Ge", "Ge", "Ge", "Ge", "Ge", "Ge", "Ge", "Ge", "Ge", "Ge", "Ge", "Ge", "Ge", "Ge", "Ge", "Ge", "Ge", "Ge", "Ge", "Ge", "Ge", "Ge", "Ge", "Ge", "Ge", "Ge", "Ge", "Ge", "Ge", "Ge", "Ge", "Ge", "Ge", "Ge", "Ge", "Ge", "Ge", "Ge", "Ge", "Ge", "Ge", "Ge", "Ge", "Ge", "Ge", "Ge", "Ge", "Ge", "Ge", "Ge", "Ge", "Ge", "Ir", "Ir", "Ir", "Ir", "Ir", "Ge", "Ir", "Ir", "Ir", "V", "V", "V", "Ir", "Ir", "Ir", "Ir", "Ir", "Ir", "V", "V", "V", "Ir", "Ir", "Ir", "Ir", "Ir", "Ir", "Ir", "Ir", "Ir", "V", "V", "V", "Ir", "Ir", "Ir", "Ir", "Ir", "Ir", "Ir", "Ir", "Ir", "V", "V", "V", "Ir", "Ir", "Ir"], "cartesian_positions_angstrom": [[-5.643, 9.079, -15.127], [-0.853, 8.464, -15.113], [-0.224, 3.68, -15.08], [-3.53, 11.05, -15.078], [1.738, 5.79, -15.077], [-2.892, 6.42, -15.035], [-0.582, 5.859, -13.897], [2.221, 3.487, -13.868], [-3.456, 8.747, -13.844], [-0.002, 1.284, -13.848], [-5.221, 6.813, -13.712], [-2.523, 4.098, -13.682], [-0.789, 8.48, -12.601], [-5.727, 9.262, -12.466], [-2.642, 6.72, -12.375], [-0.044, 3.514, -12.366], [-3.603, 11.0, -12.363], [1.679, 5.692, -12.373], [-0.526, 5.695, -11.317], [-3.588, 8.775, -11.157], [2.236, 3.493, -11.133], [-4.503, 5.856, -10.562], [-6.139, 7.772, -10.556], [-1.332, 2.739, -10.498], [-2.199, 6.104, -9.62], [-2.033, 8.359, -8.715], [2.038, 3.258, -8.575], [-2.01, 3.935, -8.458], [-6.062, 8.737, -8.323], [0.064, 3.963, -7.158], [3.956, 4.002, -7.126], [-0.084, 7.992, -7.13], [-3.975, 8.121, -7.127], [-0.043, 1.994, -5.68], [0.01, 5.988, -5.702], [-4.009, 6.037, -5.725], [-3.983, 10.06, -5.65], [-2.007, 10.033, -4.257], [2.007, 2.007, -4.257], [2.007, 6.02, -4.257], [-2.007, 6.02, -4.257], [-6.02, 8.027, -2.838], [2.007, 4.013, -2.838], [-2.007, 4.013, -2.838], [-2.007, 8.027, -2.838], [0.0, 8.027, -1.419], [-4.013, 8.027, -1.419], [4.013, 4.013, -1.419], [0.0, 4.013, -1.419], [-4.013, 6.02, 0.0], [-4.013, 10.033, 0.0], [0.0, 2.007, 0.0], [0.0, 6.02, 0.0], [2.007, 6.02, 1.419], [-2.007, 6.02, 1.419], [-2.007, 10.033, 1.419], [2.007, 2.007, 1.419], [-2.007, 4.013, 2.838], [-2.007, 8.027, 2.838], [-6.02, 8.027, 2.838], [2.007, 4.013, 2.838], [4.013, 4.013, 4.257], [0.0, 4.013, 4.257], [0.0, 8.027, 4.257], [-4.013, 8.027, 4.257], [-0.006, 1.985, 5.687], [0.021, 6.057, 5.623], [-3.989, 5.99, 5.73], [-4.045, 10.036, 5.715], [-2.036, 2.083, 7.07], [-1.895, 5.979, 7.102], [-2.033, 9.977, 7.151], [1.958, 2.04, 7.187], [-6.102, 7.977, 8.557], [1.624, 4.184, 8.536], [-1.428, 3.978, 8.528], [-2.201, 7.916, 8.563], [3.835, 4.058, 9.772], [-4.196, 7.292, 9.997], [-2.952, 4.975, 10.311], [-0.844, 2.926, 11.006], [1.057, 5.045, 10.971], [-1.471, 7.521, 10.956], [-4.759, 10.095, 11.006], [-1.213, 5.347, 12.171], [-0.603, 0.652, 12.185], [-3.316, 3.382, 12.17], [-3.565, 8.346, 12.205], [1.337, 2.798, 12.257], [-5.794, 6.228, 12.428], [-6.233, 8.442, 13.519], [-3.56, 5.758, 13.546], [-0.976, 2.986, 13.653], [1.166, 5.071, 13.672], [-4.4, 10.422, 13.686], [-1.559, 7.574, 13.701], [-3.903, 8.089, 14.867], [-0.529, 0.698, 14.901], [-1.229, 5.365, 14.895], [-3.266, 3.417, 14.898], [1.412, 2.718, 14.915], [-5.896, 6.096, 14.952], [-3.627, 5.699, 16.211], [-6.276, 8.342, 16.217], [-0.996, 2.962, 16.297], [-1.567, 7.747, 16.255], [-4.237, 10.424, 16.261], [1.124, 5.084, 16.243], [-1.219, 5.395, 17.598], [-3.92, 8.065, 17.575], [1.432, 2.735, 17.597], [-3.238, 3.406, 17.594], [-5.92, 6.053, 17.611], [-0.562, 0.723, 17.596], [-1.655, 7.644, 18.944], [-4.309, 10.346, 18.935], [1.038, 4.984, 18.927], [-3.556, 5.753, 18.936], [-6.241, 8.422, 18.922], [-0.888, 3.073, 18.949], [-3.257, 3.387, 20.273], [-5.9, 6.066, 20.276], [-0.569, 0.728, 20.275], [-1.246, 5.387, 20.296], [-3.907, 8.1, 20.253], [1.456, 2.717, 20.278], [-3.579, 5.704, 21.645], [-6.363, 8.292, 21.593], [-0.931, 3.042, 21.664], [-1.569, 7.734, 21.624], [-4.229, 10.435, 21.617], [1.101, 5.07, 21.614]]}, "structure_relaxed_in_r2scan": {"lattice_angstrom": [[4.013, 4.013, 0.0], [-8.027, 8.027, 0.0], [1.692, -1.014, 38.002]], "species": ["Ir", "Ir", "Ir", "Ir", "Ir", "Ir", "V", "V", "V", "Ir", "Ir", "Ir", "Ge", "Ir", "Ir", "Ir", "Ir", "Ir", "Ge", "Ge", "Ge", "Ge", "Ge", "Ge", "Ge", "Ge", "Ge", "Ge", "Ge", "Ge", "Ge", "Ge", "Ge", "Ge", "Ge", "Ge", "Ge", "Ge", "Ge", "Ge", "Ge", "Ge", "Ge", "Ge", "Ge", "Ge", "Ge", "Ge", "Ge", "Ge", "Ge", "Ge", "Ge", "Ge", "Ge", "Ge", "Ge", "Ge", "Ge", "Ge", "Ge", "Ge", "Ge", "Ge", "Ge", "Ge", "Ge", "Ge", "Ge", "Ge", "Ge", "Ge", "Ge", "Ge", "Ge", "Ge", "Ge", "Ge", "Ge", "Ge", "Ge", "Ge", "Ge", "Ge", "Ir", "Ir", "Ir", "Ir", "Ir", "Ge", "Ir", "Ir", "Ir", "V", "V", "V", "Ir", "Ir", "Ir", "Ir", "Ir", "Ir", "V", "V", "V", "Ir", "Ir", "Ir", "Ir", "Ir", "Ir", "Ir", "Ir", "Ir", "V", "V", "V", "Ir", "Ir", "Ir", "Ir", "Ir", "Ir", "Ir", "Ir", "Ir", "V", "V", "V", "Ir", "Ir", "Ir"], "cartesian_positions_angstrom": [[-5.647, 9.067, -15.143], [-0.883, 8.468, -15.101], [-0.275, 3.704, -15.07], [-3.578, 11.076, -15.094], [1.721, 5.794, -15.095], [-2.947, 6.398, -15.059], [-0.579, 5.913, -13.883], [2.179, 3.481, -13.854], [-3.497, 8.806, -13.795], [-0.029, 1.294, -13.861], [-5.235, 6.831, -13.753], [-2.545, 4.126, -13.708], [-0.806, 8.549, -12.58], [-5.801, 9.268, -12.491], [-2.703, 6.702, -12.438], [-0.051, 3.464, -12.337], [-3.622, 11.015, -12.346], [1.65, 5.711, -12.368], [-0.592, 5.651, -11.343], [-3.646, 8.734, -11.178], [2.244, 3.536, -11.111], [-4.605, 5.795, -10.407], [-6.113, 7.775, -10.548], [-1.421, 2.774, -10.487], [-2.239, 6.074, -9.62], [-1.983, 8.29, -8.65], [2.057, 3.244, -8.567], [-2.013, 3.949, -8.398], [-6.051, 8.724, -8.316], [0.088, 3.947, -7.148], [3.971, 3.996, -7.113], [-0.079, 7.964, -7.08], [-3.976, 8.118, -7.115], [-0.042, 1.984, -5.669], [0.013, 5.961, -5.683], [-4.0, 6.03, -5.72], [-3.982, 10.057, -5.64], [-2.007, 10.033, -4.257], [2.007, 2.007, -4.257], [2.007, 6.02, -4.257], [-2.007, 6.02, -4.257], [-6.02, 8.027, -2.838], [2.007, 4.013, -2.838], [-2.007, 4.013, -2.838], [-2.007, 8.027, -2.838], [0.0, 8.027, -1.419], [-4.013, 8.027, -1.419], [4.013, 4.013, -1.419], [0.0, 4.013, -1.419], [-4.013, 6.02, 0.0], [-4.013, 10.033, 0.0], [0.0, 2.007, 0.0], [0.0, 6.02, 0.0], [2.007, 6.02, 1.419], [-2.007, 6.02, 1.419], [-2.007, 10.033, 1.419], [2.007, 2.007, 1.419], [-2.007, 4.013, 2.838], [-2.007, 8.027, 2.838], [-6.02, 8.027, 2.838], [2.007, 4.013, 2.838], [4.013, 4.013, 4.257], [0.0, 4.013, 4.257], [0.0, 8.027, 4.257], [-4.013, 8.027, 4.257], [0.004, 2.001, 5.683], [0.02, 6.036, 5.602], [-3.965, 5.991, 5.734], [-4.04, 10.039, 5.716], [-2.046, 2.049, 7.036], [-1.854, 5.96, 7.114], [-2.016, 9.996, 7.141], [1.959, 2.071, 7.187], [-6.047, 8.007, 8.536], [1.85, 4.193, 8.566], [-1.815, 3.936, 8.562], [-2.113, 7.928, 8.56], [3.951, 4.029, 9.801], [-4.132, 7.365, 9.929], [-3.144, 5.022, 10.338], [-0.872, 2.996, 10.913], [1.05, 4.985, 10.932], [-1.464, 7.516, 10.954], [-4.78, 10.095, 10.973], [-1.236, 5.315, 12.084], [-0.6, 0.71, 12.138], [-3.296, 3.364, 12.185], [-3.626, 8.31, 12.209], [1.319, 2.791, 12.238], [-5.816, 6.228, 12.466], [-6.243, 8.448, 13.54], [-3.562, 5.765, 13.553], [-0.98, 2.994, 13.64], [1.136, 5.062, 13.651], [-4.42, 10.469, 13.634], [-1.526, 7.599, 13.657], [-3.925, 8.072, 14.859], [-0.59, 0.683, 14.868], [-1.236, 5.412, 14.843], [-3.269, 3.426, 14.903], [1.435, 2.721, 14.891], [-5.882, 6.118, 14.954], [-3.612, 5.714, 16.176], [-6.278, 8.38, 16.179], [-0.984, 2.999, 16.267], [-1.579, 7.749, 16.221], [-4.235, 10.429, 16.236], [1.099, 5.08, 16.237], [-1.233, 5.384, 17.559], [-3.908, 8.089, 17.56], [1.41, 2.734, 17.565], [-3.256, 3.389, 17.573], [-5.943, 6.035, 17.595], [-0.575, 0.738, 17.552], [-1.629, 7.695, 18.923], [-4.304, 10.369, 18.898], [1.046, 5.022, 18.908], [-3.58, 5.744, 18.9], [-6.251, 8.424, 18.898], [-0.904, 3.065, 18.913], [-3.269, 3.375, 20.235], [-5.928, 6.065, 20.242], [-0.59, 0.705, 20.229], [-1.238, 5.404, 20.238], [-3.923, 8.104, 20.214], [1.455, 2.72, 20.233], [-3.589, 5.716, 21.632], [-6.354, 8.322, 21.565], [-0.944, 3.061, 21.657], [-1.572, 7.734, 21.581], [-4.247, 10.427, 21.571], [1.101, 5.082, 21.585]]}}, {"contact_face": "(100)", "contact_strains_percent": [5.3, 5.3], "area_angstrom2": 64.4, "formula": "Ge60Ir44V12", "electron_barrier_eV": 0.5, "hole_barrier_eV": 0.15, "interface_energy_J_per_m2": 0.48, "k_mesh": [4, 4, 1], "largest_force_eV_per_angstrom": 0.107, "relaxation_settled": true, "thickest_mixed_layer_angstrom": 0.0, "contact_atoms": 56, "contact_atoms_over_3.6_angstrom_from_the_semiconductors": 32, "structure_from_the_learned_potential": {"lattice_angstrom": [[8.027, 0.0, 0.0], [0.0, 8.027, 0.0], [-2.026, -2.001, 33.885]], "species": ["Ir", "Ir", "Ir", "Ir", "V", "V", "V", "V", "Ir", "Ir", "Ir", "Ir", "Ir", "Ir", "Ir", "Ir", "Ge", "Ge", "Ge", "Ge", "Ge", "Ge", "Ge", "Ge", "Ge", "Ge", "Ge", "Ge", "Ge", "Ge", "Ge", "Ge", "Ge", "Ge", "Ge", "Ge", "Ge", "Ge", "Ge", "Ge", "Ge", "Ge", "Ge", "Ge", "Ge", "Ge", "Ge", "Ge", "Ge", "Ge", "Ge", "Ge", "Ge", "Ge", "Ge", "Ge", "Ge", "Ge", "Ge", "Ge", "Ge", "Ge", "Ge", "Ge", "Ge", "Ge", "Ge", "Ge", "Ge", "Ge", "Ge", "Ge", "Ge", "Ge", "Ge", "Ge", "Ir", "Ir", "Ir", "Ir", "Ir", "Ir", "Ir", "Ir", "V", "V", "V", "V", "Ir", "Ir", "Ir", "Ir", "Ir", "Ir", "Ir", "Ir", "Ir", "Ir", "Ir", "Ir", "V", "V", "V", "V", "Ir", "Ir", "Ir", "Ir", "Ir", "Ir", "Ir", "Ir", "Ir", "Ir", "Ir", "Ir"], "cartesian_positions_angstrom": [[5.993, 6.235, -13.327], [1.98, 2.222, -13.328], [2.043, 5.806, -13.329], [6.056, 1.793, -13.329], [3.811, 4.037, -13.268], [0.208, 3.985, -13.269], [7.824, 8.05, -13.268], [4.221, 7.998, -13.269], [6.022, 4.014, -11.936], [2.009, 8.028, -11.937], [4.018, 2.008, -11.604], [8.031, 6.022, -11.604], [8.03, 2.008, -11.555], [4.017, 6.022, -11.555], [2.013, 4.016, -11.326], [6.026, 8.03, -11.326], [6.044, 5.759, -10.078], [2.031, 1.746, -10.078], [6.001, 2.271, -10.075], [1.988, 6.285, -10.075], [6.025, 8.027, -8.717], [2.011, 4.014, -8.717], [2.011, 8.03, -8.337], [6.024, 4.016, -8.337], [4.102, 8.027, -7.125], [0.088, 4.014, -7.125], [7.948, 8.034, -7.124], [3.934, 4.021, -7.124], [4.014, 6.024, -5.688], [4.014, 2.011, -5.693], [0.001, 6.024, -5.693], [0.001, 2.011, -5.688], [6.02, 2.007, -4.257], [6.02, 6.02, -4.257], [2.007, 2.007, -4.257], [2.007, 6.02, -4.257], [6.02, 4.013, -2.838], [6.02, 8.027, -2.838], [2.007, 4.013, -2.838], [2.007, 8.027, -2.838], [0.0, 0.0, -1.419], [0.0, 4.013, -1.419], [4.013, 0.0, -1.419], [4.013, 4.013, -1.419], [0.0, 2.007, 0.0], [0.0, 6.02, 0.0], [4.013, 2.007, 0.0], [4.013, 6.02, 0.0], [2.007, 6.02, 1.419], [2.007, 2.007, 1.419], [6.02, 6.02, 1.419], [6.02, 2.007, 1.419], [2.007, 8.027, 2.838], [2.007, 4.013, 2.838], [6.02, 8.027, 2.838], [6.02, 4.013, 2.838], [4.013, 4.013, 4.257], [4.013, 0.0, 4.257], [8.027, 4.013, 4.257], [8.027, 0.0, 4.257], [4.011, 6.02, 5.689], [4.012, 2.006, 5.693], [8.023, 6.019, 5.693], [8.022, 2.006, 5.689], [6.013, 6.098, 7.124], [6.019, 1.916, 7.125], [1.999, 2.085, 7.122], [2.005, 5.929, 7.123], [6.015, 4.006, 8.335], [2.002, 8.019, 8.335], [6.015, 8.02, 8.722], [2.002, 4.007, 8.722], [0.255, -0.021, 10.075], [4.268, 3.992, 10.075], [3.734, 0.026, 10.082], [7.748, 4.039, 10.082], [1.994, 4.015, 11.325], [6.007, 0.002, 11.325], [8.015, 2.008, 11.55], [4.002, 6.021, 11.55], [8.012, 6.024, 11.607], [3.999, 2.011, 11.607], [1.992, 8.028, 11.936], [6.006, 4.015, 11.935], [2.018, 5.816, 13.264], [6.031, 1.802, 13.264], [1.962, 2.212, 13.269], [5.976, 6.225, 13.268], [3.786, 4.051, 13.33], [4.21, 7.994, 13.33], [0.197, 3.981, 13.33], [7.8, 0.038, 13.33], [4.004, 6.028, 15.24], [4.003, 2.014, 15.064], [8.016, 6.028, 15.064], [8.018, 2.015, 15.24], [1.996, 0.006, 14.968], [1.996, 4.022, 15.305], [6.009, 0.009, 15.306], [6.009, 4.019, 14.968], [1.844, 6.127, 16.947], [2.099, 1.868, 16.934], [6.112, 5.882, 16.934], [5.858, 2.114, 16.947], [3.9, 0.126, 16.946], [4.113, 3.912, 16.943], [8.126, -0.101, 16.943], [7.913, 4.139, 16.946], [4.001, 6.029, 18.577], [4.005, 2.016, 18.924], [8.018, 6.03, 18.924], [8.014, 2.016, 18.577], [1.994, 0.01, 18.819], [1.997, 4.021, 18.652], [6.01, 0.008, 18.652], [6.008, 4.024, 18.819]]}, "structure_relaxed_in_r2scan": {"lattice_angstrom": [[8.027, 0.0, 0.0], [0.0, 8.027, 0.0], [-2.019, -2.004, 33.858]], "species": ["Ir", "Ir", "Ir", "Ir", "V", "V", "V", "V", "Ir", "Ir", "Ir", "Ir", "Ir", "Ir", "Ir", "Ir", "Ge", "Ge", "Ge", "Ge", "Ge", "Ge", "Ge", "Ge", "Ge", "Ge", "Ge", "Ge", "Ge", "Ge", "Ge", "Ge", "Ge", "Ge", "Ge", "Ge", "Ge", "Ge", "Ge", "Ge", "Ge", "Ge", "Ge", "Ge", "Ge", "Ge", "Ge", "Ge", "Ge", "Ge", "Ge", "Ge", "Ge", "Ge", "Ge", "Ge", "Ge", "Ge", "Ge", "Ge", "Ge", "Ge", "Ge", "Ge", "Ge", "Ge", "Ge", "Ge", "Ge", "Ge", "Ge", "Ge", "Ge", "Ge", "Ge", "Ge", "Ir", "Ir", "Ir", "Ir", "Ir", "Ir", "Ir", "Ir", "V", "V", "V", "V", "Ir", "Ir", "Ir", "Ir", "Ir", "Ir", "Ir", "Ir", "Ir", "Ir", "Ir", "Ir", "V", "V", "V", "V", "Ir", "Ir", "Ir", "Ir", "Ir", "Ir", "Ir", "Ir", "Ir", "Ir", "Ir", "Ir"], "cartesian_positions_angstrom": [[6.006, 6.249, -13.315], [1.993, 2.236, -13.315], [2.024, 5.793, -13.315], [6.037, 1.78, -13.315], [3.832, 4.027, -13.227], [0.184, 4.002, -13.228], [7.846, 8.04, -13.227], [4.197, 8.015, -13.228], [6.021, 4.015, -11.921], [2.008, 8.028, -11.922], [4.015, 2.008, -11.599], [8.028, 6.021, -11.599], [8.028, 2.009, -11.575], [4.015, 6.022, -11.575], [2.008, 4.015, -11.359], [6.021, 8.028, -11.359], [6.034, 5.756, -10.06], [2.021, 1.742, -10.061], [6.009, 2.273, -10.061], [1.996, 6.287, -10.061], [6.02, 8.028, -8.726], [2.006, 4.015, -8.726], [2.007, 8.028, -8.331], [6.02, 4.014, -8.331], [4.1, 8.025, -7.125], [0.086, 4.012, -7.125], [7.94, 8.027, -7.126], [3.927, 4.013, -7.126], [4.013, 6.019, -5.69], [4.013, 2.006, -5.69], [-0.0, 6.02, -5.69], [0.0, 2.006, -5.69], [6.02, 2.007, -4.257], [6.02, 6.02, -4.257], [2.007, 2.007, -4.257], [2.007, 6.02, -4.257], [6.02, 4.013, -2.838], [6.02, 8.027, -2.838], [2.007, 4.013, -2.838], [2.007, 8.027, -2.838], [0.0, 0.0, -1.419], [0.0, 4.013, -1.419], [4.013, 0.0, -1.419], [4.013, 4.013, -1.419], [0.0, 2.007, 0.0], [0.0, 6.02, 0.0], [4.013, 2.007, 0.0], [4.013, 6.02, 0.0], [2.007, 6.02, 1.419], [2.007, 2.007, 1.419], [6.02, 6.02, 1.419], [6.02, 2.007, 1.419], [2.007, 8.027, 2.838], [2.007, 4.013, 2.838], [6.02, 8.027, 2.838], [6.02, 4.013, 2.838], [4.013, 4.013, 4.257], [4.013, 0.0, 4.257], [8.027, 4.013, 4.257], [8.027, 0.0, 4.257], [4.011, 6.021, 5.689], [4.011, 2.007, 5.692], [8.024, 6.02, 5.693], [8.025, 2.007, 5.689], [6.015, 6.108, 7.127], [6.019, 1.925, 7.126], [2.001, 2.095, 7.127], [2.006, 5.938, 7.126], [6.013, 4.017, 8.338], [2.0, 8.03, 8.338], [6.012, 8.031, 8.726], [1.999, 4.018, 8.726], [0.241, -0.014, 10.053], [4.254, 3.999, 10.053], [3.757, 0.022, 10.055], [7.771, 4.036, 10.054], [1.998, 4.017, 11.381], [6.011, 0.003, 11.38], [8.017, 2.011, 11.578], [4.004, 6.024, 11.578], [8.017, 6.024, 11.614], [4.004, 2.011, 11.614], [1.997, 8.031, 11.889], [6.01, 4.018, 11.888], [2.017, 5.858, 13.226], [6.03, 1.845, 13.226], [1.976, 2.177, 13.228], [5.989, 6.19, 13.228], [3.798, 4.041, 13.327], [4.211, 8.008, 13.326], [0.197, 3.995, 13.326], [7.811, 0.027, 13.327], [4.004, 6.025, 15.233], [4.004, 2.011, 15.091], [8.017, 6.024, 15.091], [8.017, 2.012, 15.233], [1.997, 0.004, 15.052], [1.996, 4.018, 15.26], [6.01, 0.005, 15.26], [6.01, 4.017, 15.052], [1.869, 6.091, 16.938], [2.12, 1.94, 16.936], [6.133, 5.954, 16.937], [5.882, 2.078, 16.938], [3.941, 0.124, 16.942], [4.065, 3.899, 16.942], [8.078, -0.114, 16.942], [7.955, 4.137, 16.942], [4.004, 6.025, 18.593], [4.004, 2.012, 18.871], [8.017, 6.025, 18.871], [8.017, 2.012, 18.592], [1.997, 0.006, 18.772], [1.996, 4.018, 18.685], [6.009, 0.004, 18.685], [6.01, 4.019, 18.772]]}}, {"contact_face": "(110)", "contact_strains_percent": [-0.1, -5.8], "area_angstrom2": 96.6, "formula": "Ge106Ir68V20", "electron_barrier_eV": 0.73, "hole_barrier_eV": -0.07, "interface_energy_J_per_m2": 0.95, "rough_electron_barriers_at_the_semiconductors_upper_and_lower_faces_from_the_field_in_its_middle_eV": [0.63, 0.82], "depth_of_the_deepest_atom_whose_bonding_differs_from_the_bulks_angstrom": 4.2, "k_mesh": [4, 4, 1], "largest_force_eV_per_angstrom": 0.112, "relaxation_settled": true, "thickest_mixed_layer_angstrom": 3.5, "contact_atoms": 88, "contact_atoms_over_3.6_angstrom_from_the_semiconductors": 40, "structure_from_the_learned_potential": {"lattice_angstrom": [[4.013, 8.027, 0.0], [-8.027, 8.027, 0.0], [2.778, -4.373, 36.949]], "species": ["Ir", "Ir", "Ir", "Ir", "Ir", "Ir", "Ir", "Ir", "Ir", "Ir", "V", "V", "V", "Ir", "Ir", "V", "Ir", "V", "Ir", "Ir", "Ge", "Ge", "Ge", "Ir", "Ir", "Ir", "Ir", "Ir", "Ir", "Ir", "Ge", "Ge", "Ir", "Ge", "Ge", "Ir", "Ge", "Ge", "Ir", "Ge", "Ge", "Ir", "Ge", "Ge", "Ge", "Ge", "Ge", "Ge", "Ge", "Ge", "Ge", "Ge", "Ge", "Ge", "Ge", "Ge", "Ge", "Ge", "Ge", "Ge", "Ge", "Ge", "Ge", "Ge", "Ge", "Ge", "Ge", "Ge", "Ge", "Ge", "Ge", "Ge", "Ge", "Ge", "Ge", "Ge", "Ge", "Ge", "Ge", "Ge", "Ge", "Ge", "Ge", "Ge", "Ge", "Ge", "Ge", "Ge", "Ge", "Ge", "Ge", "Ge", "Ge", "Ge", "Ge", "Ge", "Ge", "Ge", "Ge", "Ge", "Ge", "Ge", "Ge", "Ge", "Ge", "Ge", "Ge", "Ge", "Ge", "Ge", "Ge", "Ge", "Ge", "Ge", "Ge", "Ge", "Ge", "Ge", "Ge", "Ge", "Ge", "Ge", "Ge", "Ge", "Ge", "Ge", "Ir", "Ge", "Ge", "Ge", "Ge", "Ge", "Ge", "Ir", "Ge", "Ge", "Ir", "Ir", "Ge", "Ge", "Ir", "Ir", "Ir", "Ge", "Ir", "Ir", "Ir", "Ir", "V", "Ir", "V", "V", "V", "V", "Ir", "Ir", "Ir", "Ir", "Ir", "Ir", "Ir", "Ir", "Ir", "Ir", "V", "V", "V", "V", "V", "Ir", "Ir", "Ir", "Ir", "Ir", "Ir", "Ir", "Ir", "Ir", "Ir", "Ir", "Ir", "Ir", "Ir", "Ir", "V", "V", "V", "V", "V", "Ir", "Ir", "Ir", "Ir", "Ir"], "cartesian_positions_angstrom": [[-0.799, 10.406, -16.504], [-2.782, 6.467, -16.527], [1.704, 5.67, -16.511], [-1.643, 3.992, -16.462], [-7.259, 7.194, -16.42], [-5.101, 11.35, -16.413], [-3.986, 8.821, -16.424], [-2.145, 12.76, -16.4], [-0.457, 1.591, -16.405], [0.435, 8.043, -16.393], [-0.622, 6.026, -15.251], [-3.827, 4.413, -15.185], [-6.203, 9.287, -15.194], [0.588, 3.678, -15.202], [-4.974, 6.691, -15.131], [2.71, 7.716, -14.872], [-1.806, 8.47, -14.97], [-3.151, 10.769, -14.833], [1.366, 10.068, -14.934], [-4.204, 13.344, -14.774], [1.499, 5.406, -13.796], [-2.808, 6.524, -13.776], [-0.802, 10.334, -13.675], [0.455, 7.73, -13.645], [-1.673, 4.25, -13.692], [-0.269, 1.774, -13.648], [-1.832, 12.654, -13.624], [-5.299, 11.122, -13.638], [-6.957, 7.387, -13.609], [-4.18, 8.67, -13.585], [-6.326, 9.368, -12.192], [2.263, 8.582, -12.161], [-5.018, 14.337, -12.167], [-3.608, 4.344, -11.979], [-3.455, 11.432, -12.035], [0.167, 5.48, -11.769], [-2.639, 14.01, -11.634], [-0.592, 3.208, -11.575], [0.094, 9.72, -11.486], [-0.82, 7.522, -11.25], [-3.677, 8.416, -11.195], [-2.734, 6.234, -10.295], [-1.866, 10.193, -10.099], [1.896, 5.947, -10.061], [-5.598, 9.729, -9.875], [1.839, 10.204, -9.828], [-5.161, 6.05, -9.696], [-2.133, 4.393, -8.677], [-2.132, 8.015, -8.6], [1.974, 8.014, -8.574], [-5.941, 11.948, -8.652], [-1.904, 12.065, -8.474], [-6.014, 7.927, -8.348], [-0.031, 4.033, -7.279], [-0.055, 8.015, -7.172], [-3.986, 12.054, -7.149], [3.94, 7.994, -7.083], [-3.947, 3.991, -7.04], [-4.001, 8.072, -6.99], [-0.02, 2.047, -5.739], [0.01, 5.998, -5.736], [0.005, 9.989, -5.682], [-4.009, 6.019, -5.648], [-4.002, 10.091, -5.652], [-4.021, 14.028, -5.671], [-6.02, 6.02, -4.257], [-6.02, 10.033, -4.257], [2.007, 6.02, -4.257], [-2.007, 2.007, -4.257], [-2.007, 6.02, -4.257], [-2.007, 10.033, -4.257], [-6.02, 8.027, -2.838], [-6.02, 12.04, -2.838], [2.007, 8.027, -2.838], [-2.007, 4.013, -2.838], [-2.007, 8.027, -2.838], [-2.007, 12.04, -2.838], [-4.013, 4.013, -1.419], [-4.013, 8.027, -1.419], [-4.013, 12.04, -1.419], [-8.027, 8.027, -1.419], [0.0, 4.013, -1.419], [0.0, 8.027, -1.419], [-4.013, 6.02, 0.0], [-4.013, 10.033, 0.0], [-4.013, 14.047, 0.0], [0.0, 2.007, 0.0], [0.0, 6.02, 0.0], [0.0, 10.033, 0.0], [-2.007, 2.007, 1.419], [-2.007, 6.02, 1.419], [-2.007, 10.033, 1.419], [-6.02, 6.02, 1.419], [-6.02, 10.033, 1.419], [2.007, 6.02, 1.419], [-2.007, 4.013, 2.838], [-2.007, 8.027, 2.838], [-2.007, 12.04, 2.838], [-6.02, 8.027, 2.838], [-6.02, 12.04, 2.838], [2.007, 8.027, 2.838], [-8.027, 8.027, 4.257], [0.0, 4.013, 4.257], [0.0, 8.027, 4.257], [-4.013, 4.013, 4.257], [-4.013, 8.027, 4.257], [-4.013, 12.04, 4.257], [0.011, 1.98, 5.679], [-0.023, 6.022, 5.7], [-0.006, 10.057, 5.694], [-3.96, 6.008, 5.69], [-4.038, 10.065, 5.698], [-4.041, 14.024, 5.678], [-1.98, 14.022, 7.02], [-2.025, 10.252, 7.106], [1.963, 5.85, 7.107], [2.013, 10.007, 7.114], [-6.03, 10.062, 7.159], [-1.994, 6.046, 7.211], [2.052, 7.892, 8.437], [-5.916, 7.976, 8.424], [-1.973, 8.279, 8.559], [1.375, 3.916, 8.647], [-2.05, 12.223, 8.655], [-1.258, 3.731, 8.727], [-3.873, 15.672, 9.771], [-2.056, 5.88, 9.785], [0.093, 7.452, 9.918], [-3.968, 7.83, 9.998], [-4.251, 4.756, 10.297], [-3.662, 13.247, 10.382], [-2.183, 2.399, 10.9], [-1.496, 9.496, 10.876], [2.011, 4.485, 10.935], [-0.446, 4.801, 11.426], [-6.95, 7.781, 12.136], [0.615, 8.553, 12.095], [-0.268, 11.122, 12.138], [-4.635, 11.122, 12.149], [-2.426, 6.68, 12.146], [-3.507, 8.936, 12.191], [-1.795, 13.5, 12.206], [-0.104, 2.472, 12.248], [1.864, 6.432, 12.272], [-5.883, 9.557, 13.518], [-0.345, 6.402, 13.489], [3.034, 8.143, 13.527], [-2.633, 11.303, 13.521], [-2.231, 2.49, 13.637], [-3.44, 5.009, 13.652], [-1.408, 8.935, 13.611], [-3.886, 13.64, 13.69], [1.003, 4.122, 13.675], [-4.671, 7.264, 13.696], [0.739, 8.466, 14.885], [-0.435, 10.918, 14.937], [-4.884, 11.66, 14.976], [-3.64, 9.312, 14.956], [-1.673, 13.284, 14.958], [0.021, 2.1, 14.964], [1.959, 6.118, 15.001], [-1.248, 4.505, 15.051], [-6.914, 7.671, 15.06], [-2.391, 6.903, 15.106], [2.961, 8.112, 16.315], [-3.455, 4.907, 16.302], [-5.858, 9.663, 16.335], [-0.227, 6.452, 16.434], [-2.622, 11.3, 16.383], [-3.847, 13.656, 16.339], [-2.235, 2.412, 16.279], [-4.664, 7.298, 16.335], [0.962, 4.099, 16.388], [-1.42, 8.942, 16.37], [0.773, 8.486, 17.73], [-1.609, 13.323, 17.734], [-0.034, 2.048, 17.711], [-2.463, 6.891, 17.769], [-4.86, 11.69, 17.76], [2.007, 6.1, 17.736], [-0.361, 10.941, 17.75], [-6.885, 7.657, 17.763], [-1.312, 4.413, 17.758], [-3.65, 9.298, 17.708], [-2.273, 2.416, 19.218], [-4.634, 7.294, 19.168], [0.983, 4.07, 19.123], [-1.421, 8.927, 19.007], [-3.862, 13.684, 19.171], [2.931, 8.108, 19.159], [-3.454, 4.92, 19.22], [-5.821, 9.66, 19.126], [-0.221, 6.407, 19.055], [-2.622, 11.319, 19.064]]}, "structure_relaxed_in_r2scan": {"lattice_angstrom": [[4.013, 8.027, 0.0], [-8.027, 8.027, 0.0], [2.775, -4.338, 36.872]], "species": ["Ir", "Ir", "Ir", "Ir", "Ir", "Ir", "Ir", "Ir", "Ir", "Ir", "V", "V", "V", "Ir", "Ir", "V", "Ir", "V", "Ir", "Ir", "Ge", "Ge", "Ge", "Ir", "Ir", "Ir", "Ir", "Ir", "Ir", "Ir", "Ge", "Ge", "Ir", "Ge", "Ge", "Ir", "Ge", "Ge", "Ir", "Ge", "Ge", "Ir", "Ge", "Ge", "Ge", "Ge", "Ge", "Ge", "Ge", "Ge", "Ge", "Ge", "Ge", "Ge", "Ge", "Ge", "Ge", "Ge", "Ge", "Ge", "Ge", "Ge", "Ge", "Ge", "Ge", "Ge", "Ge", "Ge", "Ge", "Ge", "Ge", "Ge", "Ge", "Ge", "Ge", "Ge", "Ge", "Ge", "Ge", "Ge", "Ge", "Ge", "Ge", "Ge", "Ge", "Ge", "Ge", "Ge", "Ge", "Ge", "Ge", "Ge", "Ge", "Ge", "Ge", "Ge", "Ge", "Ge", "Ge", "Ge", "Ge", "Ge", "Ge", "Ge", "Ge", "Ge", "Ge", "Ge", "Ge", "Ge", "Ge", "Ge", "Ge", "Ge", "Ge", "Ge", "Ge", "Ge", "Ge", "Ge", "Ge", "Ge", "Ge", "Ge", "Ge", "Ge", "Ir", "Ge", "Ge", "Ge", "Ge", "Ge", "Ge", "Ir", "Ge", "Ge", "Ir", "Ir", "Ge", "Ge", "Ir", "Ir", "Ir", "Ge", "Ir", "Ir", "Ir", "Ir", "V", "Ir", "V", "V", "V", "V", "Ir", "Ir", "Ir", "Ir", "Ir", "Ir", "Ir", "Ir", "Ir", "Ir", "V", "V", "V", "V", "V", "Ir", "Ir", "Ir", "Ir", "Ir", "Ir", "Ir", "Ir", "Ir", "Ir", "Ir", "Ir", "Ir", "Ir", "Ir", "V", "V", "V", "V", "V", "Ir", "Ir", "Ir", "Ir", "Ir"], "cartesian_positions_angstrom": [[-0.786, 10.413, -16.436], [-2.804, 6.462, -16.486], [1.639, 5.634, -16.488], [-1.637, 4.004, -16.45], [-7.223, 7.204, -16.38], [-5.191, 11.311, -16.367], [-4.0, 8.815, -16.381], [-2.054, 12.807, -16.331], [-0.423, 1.598, -16.358], [0.404, 8.038, -16.345], [-0.686, 6.022, -15.133], [-3.795, 4.434, -15.102], [-6.187, 9.254, -15.069], [0.532, 3.692, -15.138], [-4.96, 6.739, -15.022], [2.697, 7.73, -14.915], [-1.812, 8.438, -14.969], [-3.16, 10.818, -14.888], [1.386, 10.064, -14.956], [-4.202, 13.295, -14.861], [1.507, 5.454, -13.837], [-2.85, 6.54, -13.669], [-0.786, 10.309, -13.673], [0.474, 7.788, -13.647], [-1.701, 4.212, -13.596], [-0.262, 1.77, -13.581], [-1.841, 12.64, -13.565], [-5.347, 11.167, -13.589], [-7.052, 7.33, -13.607], [-4.077, 8.792, -13.505], [-6.295, 9.288, -12.194], [2.309, 8.526, -12.112], [-5.059, 14.264, -12.112], [-3.699, 4.317, -11.941], [-3.395, 11.264, -12.088], [0.216, 5.441, -11.771], [-2.686, 14.005, -11.598], [-0.644, 3.191, -11.489], [0.138, 9.675, -11.473], [-0.741, 7.456, -11.122], [-3.674, 8.444, -11.09], [-2.743, 6.213, -10.3], [-1.782, 10.16, -10.043], [1.884, 5.928, -10.0], [-5.624, 9.741, -9.866], [1.796, 10.176, -9.734], [-5.194, 6.054, -9.677], [-2.15, 4.38, -8.651], [-2.142, 7.972, -8.57], [1.976, 7.99, -8.523], [-5.943, 11.941, -8.615], [-1.908, 12.056, -8.468], [-6.034, 7.934, -8.339], [-0.051, 4.024, -7.26], [-0.062, 8.014, -7.144], [-3.982, 12.044, -7.124], [3.944, 7.979, -7.049], [-3.96, 3.996, -7.02], [-4.02, 8.076, -6.983], [-0.021, 2.04, -5.73], [0.007, 5.987, -5.723], [0.002, 9.996, -5.67], [-4.012, 6.021, -5.638], [-4.0, 10.083, -5.64], [-4.02, 14.015, -5.655], [-6.02, 6.02, -4.257], [-6.02, 10.033, -4.257], [2.007, 6.02, -4.257], [-2.007, 2.007, -4.257], [-2.007, 6.02, -4.257], [-2.007, 10.033, -4.257], [-6.02, 8.027, -2.838], [-6.02, 12.04, -2.838], [2.007, 8.027, -2.838], [-2.007, 4.013, -2.838], [-2.007, 8.027, -2.838], [-2.007, 12.04, -2.838], [-4.013, 4.013, -1.419], [-4.013, 8.027, -1.419], [-4.013, 12.04, -1.419], [-8.027, 8.027, -1.419], [0.0, 4.013, -1.419], [0.0, 8.027, -1.419], [-4.013, 6.02, 0.0], [-4.013, 10.033, 0.0], [-4.013, 14.047, 0.0], [0.0, 2.007, 0.0], [0.0, 6.02, 0.0], [0.0, 10.033, 0.0], [-2.007, 2.007, 1.419], [-2.007, 6.02, 1.419], [-2.007, 10.033, 1.419], [-6.02, 6.02, 1.419], [-6.02, 10.033, 1.419], [2.007, 6.02, 1.419], [-2.007, 4.013, 2.838], [-2.007, 8.027, 2.838], [-2.007, 12.04, 2.838], [-6.02, 8.027, 2.838], [-6.02, 12.04, 2.838], [2.007, 8.027, 2.838], [-8.027, 8.027, 4.257], [0.0, 4.013, 4.257], [0.0, 8.027, 4.257], [-4.013, 4.013, 4.257], [-4.013, 8.027, 4.257], [-4.013, 12.04, 4.257], [-0.003, 1.978, 5.673], [0.02, 6.026, 5.685], [-0.012, 10.049, 5.687], [-3.947, 6.008, 5.679], [-4.059, 10.054, 5.686], [-4.016, 14.025, 5.667], [-1.964, 14.014, 6.999], [-2.047, 10.249, 7.074], [2.002, 5.88, 7.099], [1.997, 10.035, 7.103], [-6.045, 10.069, 7.145], [-1.956, 6.021, 7.162], [2.032, 7.939, 8.434], [-5.935, 7.976, 8.417], [-1.963, 8.239, 8.54], [1.376, 3.944, 8.61], [-2.017, 12.2, 8.635], [-1.266, 3.832, 8.645], [-3.9, 15.639, 9.766], [-2.062, 5.958, 9.783], [0.116, 7.474, 9.934], [-3.986, 7.894, 10.001], [-4.259, 4.824, 10.276], [-3.628, 13.197, 10.375], [-2.198, 2.449, 10.857], [-1.469, 9.524, 10.856], [1.999, 4.533, 10.89], [-0.428, 4.851, 11.408], [-6.953, 7.815, 12.128], [0.628, 8.584, 12.111], [-0.255, 11.153, 12.115], [-4.647, 11.188, 12.154], [-2.418, 6.702, 12.166], [-3.516, 8.994, 12.168], [-1.782, 13.508, 12.188], [-0.109, 2.458, 12.207], [1.862, 6.442, 12.303], [-5.89, 9.611, 13.524], [-0.34, 6.457, 13.502], [3.031, 8.162, 13.525], [-2.646, 11.326, 13.528], [-2.236, 2.542, 13.578], [-3.473, 5.042, 13.652], [-1.417, 8.947, 13.613], [-3.888, 13.709, 13.679], [0.968, 4.145, 13.643], [-4.684, 7.296, 13.624], [0.747, 8.523, 14.864], [-0.436, 10.949, 14.925], [-4.882, 11.691, 14.94], [-3.656, 9.338, 14.937], [-1.697, 13.341, 14.937], [-0.008, 2.142, 14.938], [1.94, 6.151, 14.997], [-1.26, 4.555, 15.054], [-6.904, 7.717, 15.033], [-2.414, 6.915, 15.099], [2.938, 8.141, 16.308], [-3.473, 4.931, 16.317], [-5.863, 9.715, 16.308], [-0.234, 6.518, 16.36], [-2.633, 11.333, 16.297], [-3.867, 13.706, 16.308], [-2.254, 2.473, 16.294], [-4.666, 7.324, 16.321], [0.967, 4.123, 16.356], [-1.427, 8.961, 16.326], [0.752, 8.528, 17.74], [-1.641, 13.336, 17.717], [-0.047, 2.088, 17.688], [-2.454, 6.928, 17.749], [-4.846, 11.732, 17.732], [1.981, 6.126, 17.728], [-0.427, 10.944, 17.727], [-6.89, 7.7, 17.72], [-1.271, 4.487, 17.746], [-3.64, 9.341, 17.698], [-2.271, 2.47, 19.158], [-4.653, 7.328, 19.13], [0.976, 4.111, 19.122], [-1.421, 8.931, 19.116], [-3.864, 13.713, 19.16], [2.932, 8.13, 19.127], [-3.459, 4.932, 19.155], [-5.843, 9.71, 19.087], [-0.246, 6.49, 19.107], [-2.633, 11.345, 19.107]]}}], "notes_on_the_results": {"notes": ["at hole barriers under 0.02 eV the Fermi level is inside r²SCAN's own valence band, whose holes may hold the barrier up", "in 1 of its 3 cells the two crystals have mixed, so the interface isn't abrupt: the barrier there is that of the mixed layer found, and not of the contact's own crystal and face, and the interface energy includes the heat of that reaction, as far as this thin cell and short search let it go", "the search could add or remove atoms at the chemical potentials given, as if from a reservoir, and the interface energy includes what that gained; had the two crystals been their only source, with pure elements left over, the same cells would give 1.06 J/m², or less if those elements reacted in turn"]}, "run_times": ["structure search with the learned potential PET-MAD, 7 runs (116 to 194 atoms): 577 to 1,289 s each on 16 vCPUs (AMD EPYC, Intel Xeon).", "r²SCAN relaxation in our DFT code, 2 runs (116 to 132 atoms): 215 to 244 s each on 16 vCPUs (AMD EPYC).", "r²SCAN single point in our DFT code (132 atoms): 662 s on 16 vCPUs (AMD EPYC).", "r²SCAN single point in our DFT code (116 atoms): 202 s on 16 vCPUs (AMD EPYC).", "r²SCAN relaxation in our DFT code (194 atoms): 355 s on 60 vCPUs (AMD EPYC).", "r²SCAN single point in our DFT code (194 atoms): 297 s on 60 vCPUs (AMD EPYC)."]}